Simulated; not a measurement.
{"formula": "PtAu14Sn", "space_group": "Amm2", "property": "Mössbauer parameters", "of": {"nucleus": "197Au"}, "method": {"name": "r²SCAN", "program": "dft", "known_error": "Those of linear gold(I) were 11 to 38% too small, and those of square-planar gold(III) up to 1.9 mm/s off, most of all where the measured one is near zero."}, "notes": ["Spin–orbit coupling is left out, which can move the gradients at and beside Pt, Au and Sn. In our tests it moved some heavy elements' by next to nothing, and Bi's in Bi₂Se₃ by over half.", "Where the asymmetry is near 1, the signs and Vzz's axis say little."], "caution": "Some of these results are doubtful; see the notes after them.", "values": {"sites": {"Au1": {"isomer_shift_mm_per_s": null, "quadrupole_splitting_mm_per_s": 0.17, "Vzz_1e21_V_per_m2": 1.64, "asymmetry": 0.17, "Vzz_axis": "along a"}, "Au2": {"isomer_shift_mm_per_s": null, "quadrupole_splitting_mm_per_s": 0.15}, "Au3": {"isomer_shift_mm_per_s": null, "quadrupole_splitting_mm_per_s": -0.27, "Vzz_1e21_V_per_m2": -2.48, "asymmetry": 0.33, "Vzz_axis": "at 89° to its shortest bond (to Au)"}, "Au4": {"isomer_shift_mm_per_s": null, "quadrupole_splitting_mm_per_s": 0.64, "Vzz_1e21_V_per_m2": 5.99, "asymmetry": 0.15, "Vzz_axis": "along its bonds to Au and Sn"}, "Au5": {"isomer_shift_mm_per_s": null, "quadrupole_splitting_mm_per_s": -1.41, "Vzz_1e21_V_per_m2": -12.1, "asymmetry": 0.8, "Vzz_axis": "at 39° to its shortest bond (to Au)"}, "Au6": {"isomer_shift_mm_per_s": null, "quadrupole_splitting_mm_per_s": 0.19, "Vzz_1e21_V_per_m2": 1.68, "asymmetry": 0.5, "Vzz_axis": "along a"}, "Au7": {"isomer_shift_mm_per_s": null, "quadrupole_splitting_mm_per_s": 0.74, "Vzz_1e21_V_per_m2": 6.28, "asymmetry": 0.86, "Vzz_axis": "at 57° to its shortest bond (to Au)"}}}, "structure": {"cell": {"a": 9.726, "b": 5.747, "c": 10.104}, "sites": [["Pt", "2a", 0, 0, 0], ["Au", "2b", 0.5, 0, 0.1641], ["Au", "2b", 0.5, 0, 0.6646], ["Au", "4c", 0.2484, 0, 0.8321], ["Au", "4c", 0.2544, 0, 0.3306], ["Au", "4d", 0, 0.2482, 0.2497], ["Au", "4e", 0.5, 0.2493, 0.9144], ["Au", "8f", 0.2507, 0.249, 0.0813], ["Sn", "2a", 0, 0, 0.4986]], "relaxed_in": "r²SCAN", "starting_structure": "a calculated one from the Alexandria database"}, "ground_state": {"method": "r²SCAN", "program": "dft", "energy_above_hull_meV_per_atom": 68, "magnetic_order": "none"}, "notes_on_the_results": {"notes": ["The parameters are for atoms at rest. Velocities are for the γ ray of 77.3 keV. The splitting has the sign of eQVzz, for the ground level's tabulated quadrupole moment Q of +547 mb (Stone, IAEA, INDC(NDS)-0833, 2021). A site's number counts its element's sites in the structure's order.", "At Au1 the isomer shift comes out as −0.56 mm/s.", "At Au1, a coarser mesh of k-points changes the quadrupole splitting by 0.04 mm/s.", "At Au2 the isomer shift comes out as −1.07 mm/s.", "At Au2, a coarser mesh of k-points changes the quadrupole splitting by 0.04 mm/s.", "So its gradient, in 10²¹ V/m², isn't given as a value: Vzz = +1.29 along a and η = 0.82.", "At Au3 the isomer shift comes out as −1.09 mm/s.", "At Au3, a coarser mesh of k-points changes the quadrupole splitting by 0.06 mm/s.", "At Au4 the isomer shift comes out as −0.59 mm/s.", "At Au4, a coarser mesh of k-points changes the quadrupole splitting by 0.05 mm/s.", "At Au5 the isomer shift comes out as −0.39 mm/s.", "At Au5, a coarser mesh of k-points changes the quadrupole splitting by 0.08 mm/s.", "At Au6 the isomer shift comes out as −0.97 mm/s.", "At Au6, a coarser mesh of k-points changes the quadrupole splitting by 0.04 mm/s.", "At Au7 the isomer shift comes out as −0.67 mm/s.", "At Au7, a coarser mesh of k-points changes the quadrupole splitting by 0.06 mm/s.", "By Löwdin's projections in the DFT code, Au4's d orbitals hold 9.76 electrons, and dxy + dx²−y² − (dxz + dyz)/2 − dz² is +0.02, with z along the axis of Vzz; Au5's d orbitals hold 9.73 electrons, and dxy + dx²−y² − (dxz + dyz)/2 − dz² is −0.01, with z along the axis of Vzz; Au7's d orbitals hold 9.76 electrons, and dxy + dx²−y² − (dxz + dyz)/2 − dz² is +0.02, with z along the axis of Vzz. These counts move charge from anions to cations, so they compare only between sites with like neighbours, and to about 0.03 electron. A positive imbalance makes Vzz more positive, but uneven p orbitals, which aren't counted, often outweigh it.", "The isomer shift is against a source in Pt, from the density at the nucleus by a straight line that is fitted to the measured shifts of 12 sites. It misses those by nearly a fifth of their range, so the shift isn't given as a value."]}, "run_times": {"this_property": ["r²SCAN single point with electric field gradients (16 atoms, 847 k-points): 1.7 min on 16 vCPUs (Intel Xeon).", "r²SCAN single point with electric field gradients on a coarser k-mesh as a check (16 atoms, 320 k-points): 2.6 min on 4 vCPUs (Intel Xeon).", "r²SCAN single point (16 atoms, 768 k-points): 2.4 min on 16 vCPUs (Intel Xeon).", "Together these used 76 vCPU-minutes."]}}